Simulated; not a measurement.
{"formula": "Rb2PbCuF6", "space_group": "I4/m", "property": "orbital make-up of the electronic states", "method": {"name": "r²SCAN+U (U = 3 eV on Cu), with Löwdin's projections of the states", "program": "our DFT code", "known_error": "In our tests on eleven compounds of Cr to Ni, VASP's U, which acts on other orbitals than our DFT code's, gave the d states 1 to 9 points more of the valence edge, in one made the lowest empty state another band's, and moved the d states' centre up by up to 0.4 eV and the anion's p down by up to 0.6 in the five where those were compared, while another choice of orbitals often changes a share by 10 to 60% of itself."}, "notes": ["Our DFT code projects the states on free atoms' orbitals, made orthogonal by Löwdin's method, and our own script averages over energy, so counts and shares are approximate.", "A shell's centre is the mean energy of the middle 80% of its filled states, over all its element's atoms, and its marks are the means around their 10% and 90% points. Its count includes its share of the bonds, so a formally empty shell has one too.", "What a shell has below the lowest energy that is counted, as in the 2s bands of N, O and F, is left out, so its count can be short.", "Energies are from the valence-band top, and states are counted down to −12 eV, or −17 for Rb 4p and Pb 6s. A shell may have gaps between its marks, so its centre is a mean and needn't be a level. Weight in a distant band can pull a mark far out, and the centre too.", "The U lowers the filled states of the shell that it acts on and raises the empty ones, so these figures depend on its size.", "The shares of the highest filled and the lowest empty state are means over any states that are degenerate with them. Those within 0.3 eV can differ, since a flatter band nearby can outweigh that state.", "The rest of the states lies in shells that aren't named, such as most elements' outer s, or in no orbital, as between the atoms. Most metals' empty p shells aren't projected on, so their neighbours' counts and shares take in part of that weight.", "These states are calculated without spin–orbit coupling, which would split Pb 6p and Rb 4p.", "The remaining notes are on the crystal's structure and ground state.", "In our tests on five chlorides and bromides, the gap in r²SCAN with a U was up to 1.5 eV too narrow. We have tested no fluoride, whose gap may be several eV too narrow.", "r²SCAN+U can choose the wrong magnetic order, or give one to a crystal that really has none.", "Where Cu is beyond divalent, the gap and the moments can be false: r²SCAN with a U gave both to LaCuO₃, whose films are paramagnetic metals (Wang et al., arXiv:2504.07369, 2025)."], "caution": "The crystal's structure or ground state is in some doubt; see the notes after the results.", "structure": {"cell": {"a": 6.052, "c": 9.392}, "sites": [["Rb", "4d", 0, 0.5, 0.25], ["Pb", "2a", 0, 0, 0], ["Cu", "2b", 0, 0, 0.5], ["F", "4e", 0, 0, 0.2549], ["F", "8h", 0.2315, 0.3275, 0]], "relaxed_in": "r²SCAN+U (U = 3 eV on Cu)", "starting_structure": "a calculated one from the Open Quantum Materials Database"}, "values": {"filled_shells": {"Rb 4p": {"electrons_per_atom": 6.0, "centre_eV": -9.29, "lower_mark_eV": -9.4, "upper_mark_eV": -9.2}, "Pb 6s": {"electrons_per_atom": 1.8, "centre_eV": -5.25, "lower_mark_eV": -7.6, "upper_mark_eV": -0.6}, "Pb 6p": {"electrons_per_atom": 0.7, "centre_eV": -4.27, "lower_mark_eV": -7.2, "upper_mark_eV": -2.4}, "Cu 3d": {"electrons_per_atom": 9.1, "centre_eV": -3.47, "lower_mark_eV": -5.6, "upper_mark_eV": -1.7}, "F 2p": {"electrons_per_atom": 5.7, "centre_eV": -3.31, "lower_mark_eV": -5.2, "upper_mark_eV": -2.2}}, "shares_within_0.3_eV_of_the_valence_band_top_percent": {"F 2p": 55, "Cu 3d": 22, "Pb 6s": 20, "the rest": 2}, "shares_within_0.3_eV_of_the_conduction_band_bottom_percent": {"Cu 3d": 76, "F 2p": 16, "Pb 6p": 3, "Pb 6s": 1, "the rest": 3}, "shares_of_the_highest_filled_state_percent": {"F 2p": 56, "Cu 3d": 21, "Pb 6s": 20, "the rest": 2}, "shares_of_the_lowest_empty_state_percent": {"Cu 3d": 78, "F 2p": 15, "Pb 6p": 4, "the rest": 3}}, "ground_state": {"method": "r²SCAN+U", "program": "our DFT code", "energy_above_hull_meV_per_atom": 37, "magnetic_order": "antiferromagnetic"}, "notes_on_the_results": {"notes": ["The highest energy at which Rb 4p holds most of the states is −9.10 eV, and the next band begins 1.30 eV above that.", "The remaining notes are on the crystal's structure and ground state.", "The electrons with a U may settle in several states, and this is the lowest that a search found in this cell."]}, "run_times": {"this_property": ["Our DFT code, r²SCAN+U single point with density of states (20 atoms, 75 k-points, 660-point k-mesh for the density of states, spin-polarised): 3.1 min on 16 vCPUs (Intel Xeon)."]}}